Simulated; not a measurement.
{"formula": "C10H15CuN3O4", "space_group": "P-1", "property": "electric field gradients and quadrupole couplings", "method": {"name": "r²SCAN+rVV10", "program": "dft", "known_error": "In our tests on 74 crystals, none a known magnet or with a U, 83 quadrupole couplings lay typically 10% from the measured ones, but small ones can be far off, and in four salts with nearly degenerate d orbitals Fe's Mössbauer splittings were mostly 1.6 to 3 times too large."}, "notes": ["The gradients are for atoms at rest. Vzz is the tensor's principal value of largest size. A coupling is the size of eQVzz/h, for the isotope's tabulated quadrupole moment Q (Stone, IAEA, INDC(NDS)-0833, 2021). A site's number counts its element's sites in the structure's order.", "The gradients are those of the magnetic state, whose order, uneven filling of the orbitals or slight distortion can give a site a gradient or an asymmetry that the structure's symmetry forbids. Where it makes a site's atoms differ, the largest is given. An NQR line leaves out the hyperfine field of that order, which would split it.", "Our tests had no ²H, and no ¹⁴N in a molecule. Where water or a CH₃, NH₃ or NH₄ group turns, a measured coupling is an average, and can be far smaller.", "The remaining notes are on the crystal's structure and ground state.", "r²SCAN binds monovalent Cu in oxides too weakly against divalent Cu and the metal, by about 0.1 eV for each Cu atom in our test against measurement. So it makes Cu₂O unstable against CuO and Cu, though the real one is stable.", "Without a U, the gap in r²SCAN+rVV10 of a compound with moments on an open d shell can be several times too narrow.", "r²SCAN+rVV10 can choose the wrong magnetic order, or give one to a crystal that really has none."], "caution": "Some of these results are doubtful; see the notes after them.", "values": {"sites": {"N1": {"Vzz_1e21_V_per_m2": -8.25, "asymmetry": 0.32, "isotope": "14N", "quadrupole_coupling_size_MHz": 4.08, "highest_NQR_line_MHz": 3.38}, "N2": {"Vzz_1e21_V_per_m2": -6.39, "asymmetry": 0.29, "isotope": "14N", "quadrupole_coupling_size_MHz": 3.16, "highest_NQR_line_MHz": 2.6}, "N3": {"Vzz_1e21_V_per_m2": -8.39, "asymmetry": 0.05, "isotope": "14N", "quadrupole_coupling_size_MHz": 4.15, "highest_NQR_line_MHz": 3.17}, "H1": {"Vzz_1e21_V_per_m2": 3.16, "asymmetry": 0.23, "isotope": "2H", "quadrupole_coupling_size_MHz": 0.218, "highest_NQR_line_MHz": 0.176}, "H2": {"Vzz_1e21_V_per_m2": 2.81, "asymmetry": 0.03, "isotope": "2H", "quadrupole_coupling_size_MHz": 0.194, "highest_NQR_line_MHz": 0.147}, "H3": {"Vzz_1e21_V_per_m2": 2.67, "asymmetry": 0.06, "isotope": "2H", "quadrupole_coupling_size_MHz": 0.185, "highest_NQR_line_MHz": 0.141}, "H4": {"Vzz_1e21_V_per_m2": 2.66, "asymmetry": 0.05, "isotope": "2H", "quadrupole_coupling_size_MHz": 0.184, "highest_NQR_line_MHz": 0.14}, "H5": {"Vzz_1e21_V_per_m2": 2.68, "asymmetry": 0.03, "isotope": "2H", "quadrupole_coupling_size_MHz": 0.185, "highest_NQR_line_MHz": 0.14}, "H6": {"Vzz_1e21_V_per_m2": 2.87, "asymmetry": 0.04, "isotope": "2H", "quadrupole_coupling_size_MHz": 0.198, "highest_NQR_line_MHz": 0.15}, "H7": {"Vzz_1e21_V_per_m2": 2.78, "asymmetry": 0.03, "isotope": "2H", "quadrupole_coupling_size_MHz": 0.192, "highest_NQR_line_MHz": 0.146}, "H8": {"Vzz_1e21_V_per_m2": 2.78, "asymmetry": 0.03, "isotope": "2H", "quadrupole_coupling_size_MHz": 0.192, "highest_NQR_line_MHz": 0.146}, "H9": {"Vzz_1e21_V_per_m2": 2.81, "asymmetry": 0.03, "isotope": "2H", "quadrupole_coupling_size_MHz": 0.194, "highest_NQR_line_MHz": 0.147}, "H10": {"Vzz_1e21_V_per_m2": 2.85, "asymmetry": 0.09, "isotope": "2H", "quadrupole_coupling_size_MHz": 0.197, "highest_NQR_line_MHz": 0.152}, "H11": {"Vzz_1e21_V_per_m2": 2.73, "asymmetry": 0.03, "isotope": "2H", "quadrupole_coupling_size_MHz": 0.189, "highest_NQR_line_MHz": 0.143}, "H12": {"Vzz_1e21_V_per_m2": 2.83, "asymmetry": 0.03, "isotope": "2H", "quadrupole_coupling_size_MHz": 0.196, "highest_NQR_line_MHz": 0.148}, "H13": {"Vzz_1e21_V_per_m2": 2.69, "asymmetry": 0.03, "isotope": "2H", "quadrupole_coupling_size_MHz": 0.186, "highest_NQR_line_MHz": 0.141}, "H14": {"Vzz_1e21_V_per_m2": 2.72, "asymmetry": 0.03, "isotope": "2H", "quadrupole_coupling_size_MHz": 0.188, "highest_NQR_line_MHz": 0.142}, "H15": {"Vzz_1e21_V_per_m2": 2.72, "asymmetry": 0.05, "isotope": "2H", "quadrupole_coupling_size_MHz": 0.188, "highest_NQR_line_MHz": 0.143}, "Cu": {"Vzz_1e21_V_per_m2": -16.0, "asymmetry": 0.01, "Vzz_axis": "at 85° to its shortest bond (to O)", "isotope": "63Cu", "quadrupole_coupling_size_MHz": 85.1, "highest_NQR_line_MHz": 42.6}, "C1": {"Vzz_1e21_V_per_m2": 2.99, "asymmetry": 0.15}, "C2": {"Vzz_1e21_V_per_m2": 3.89, "asymmetry": 0.5}, "C3": {"Vzz_1e21_V_per_m2": -1.04, "asymmetry": 0.86}, "C4": {"Vzz_1e21_V_per_m2": 0.75, "asymmetry": 0.21}, "C5": {"Vzz_1e21_V_per_m2": 2.24, "asymmetry": 0.21}, "C6": {"Vzz_1e21_V_per_m2": 3.96, "asymmetry": 0.56}, "C7": {"Vzz_1e21_V_per_m2": 2.05, "asymmetry": 0.02}, "C8": {"Vzz_1e21_V_per_m2": 1.12, "asymmetry": 0.7}, "C9": {"Vzz_1e21_V_per_m2": 4.02, "asymmetry": 0.61}, "C10": {"Vzz_1e21_V_per_m2": 4.01, "asymmetry": 0.46}, "O1": {"Vzz_1e21_V_per_m2": 10.3, "asymmetry": 0.89, "isotope": "17O", "quadrupole_coupling_size_MHz": 6.38, "highest_NQR_line_MHz": 1.72}, "O2": {"Vzz_1e21_V_per_m2": 10.8, "asymmetry": 0.74, "isotope": "17O", "quadrupole_coupling_size_MHz": 6.66, "highest_NQR_line_MHz": 1.84}, "O3": {"Vzz_1e21_V_per_m2": 10.1, "asymmetry": 0.9, "isotope": "17O", "quadrupole_coupling_size_MHz": 6.24, "highest_NQR_line_MHz": 1.68}, "O4": {"Vzz_1e21_V_per_m2": 9.96, "asymmetry": 0.99, "isotope": "17O", "quadrupole_coupling_size_MHz": 6.17, "highest_NQR_line_MHz": 1.63}}}, "structure": {"cell": {"a": 7.518, "b": 8.275, "c": 9.846, "alpha": 98.32, "beta": 94.02, "gamma": 101.9}, "sites": [["N", "2i", 0.112, 0.201, 0.109], ["N", "2i", 0.3108, 0.2312, 0.3051], ["N", "2i", 0.3961, 0.3729, 0.115], ["H", "2i", 0.0191, 0.1346, 0.1617], ["H", "2i", 0.0372, 0.5276, 0.2254], ["H", "2i", 0.0992, 0.3974, 0.0014], ["H", "2i", 0.0813, 0.2032, 0.8947], ["H", "2i", 0.0961, 0.4756, 0.388], ["H", "2i", 0.2242, 0.7158, 0.0959], ["H", "2i", 0.224, 0.9059, 0.0354], ["H", "2i", 0.2075, 0.7198, 0.9162], ["H", "2i", 0.2658, 0.5941, 0.2997], ["H", "2i", 0.2703, 0.516, 0.6206], ["H", "2i", 0.3537, 0.4666, 0.8633], ["H", "2i", 0.4108, 0.9519, 0.8456], ["H", "2i", 0.4154, 0.1682, 0.8748], ["H", "2i", 0.4476, 0.9109, 0.2478], ["H", "2i", 0.498, 0.2739, 0.475], ["Cu", "2i", 0.11, 0.0825, 0.4264], ["C", "2i", 0.0402, 0.2631, -0.0094], ["C", "2i", 0.08, 0.7324, 0.389], ["C", "2i", 0.1241, 0.5719, 0.3231], ["C", "2i", 0.1663, 0.7714, 0.0146], ["C", "2i", 0.2774, 0.2698, 0.1774], ["C", "2i", 0.267, 0.0389, 0.6855], ["C", "2i", 0.3987, 0.58, 0.6796], ["C", "2i", 0.4225, 0.0624, 0.7958], ["C", "2i", 0.473, 0.3064, 0.3735], ["C", "2i", 0.4455, 0.552, 0.8118], ["O", "2i", 0.0349, 0.2781, 0.5229], ["O", "2i", 0.111, 0.9591, 0.7072], ["O", "2i", 0.1581, 0.8655, 0.35], ["O", "2i", 0.3002, 0.1026, 0.5789]], "relaxed_in": "r²SCAN+rVV10", "starting_structure": "a measured one from the Crystallography Open Database"}, "ground_state": {"method": "r²SCAN+rVV10", "program": "dft", "energy_above_hull_meV_per_atom": 162, "magnetic_order": "antiferromagnetic"}, "notes_on_the_results": {"notes": ["By Löwdin's projections, Cu's d orbitals hold 9.29 electrons, and dxy + dx²−y² − (dxz + dyz)/2 − dz² is −0.59, with z along the axis of Vzz. These counts move charge from anions to cations, so they compare only between sites with like neighbours, and to about 0.03 electron. A positive imbalance makes Vzz more positive, but uneven p orbitals, which aren't counted, often outweigh it.", "Where the asymmetry is near 1, Vzz's sign and axis say little.", "The remaining notes are on the crystal's structure and ground state.", "Its volume ends 10% smaller than in the measured structure from which it began. The calculation leaves out thermal and zero-point expansion."]}, "run_times": {"this_property": ["r²SCAN+rVV10 single point with electric field gradients (66 atoms, 75 k-points, spin-polarised): 1.7 min on 16 vCPUs (AMD EPYC).", "r²SCAN+rVV10 single point (66 atoms, 75 k-points, spin-polarised): 4.2 min on 16 vCPUs (Intel Xeon).", "Together these used 94 vCPU-minutes."]}}